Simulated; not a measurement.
{"formula": "BaSr2Bi2", "space_group": "P-3m1", "property": "refractive index and optical absorption", "method": {"name": "r²SCAN with spin–orbit coupling, by independent particles, with the shift that would give HSE06's gap without the coupling, and without excitons, local fields or phonons", "program": "dft", "known_error": "In our tests it missed 15 measured gaps of compounds of Tl, Pb or Bi by 0.4 eV on average, mostly too low, and eight refractive indices were 4% too high."}, "notes": ["Each transition is smeared by 0.1 eV, which limits how well an onset is placed.", "The remaining notes are on the crystal's structure and ground state.", "Without spin–orbit coupling, the gap in r²SCAN+rVV10 of a compound of Pb, Bi or Po can be far wider than the real one, as it is in PbTe and Bi₂Te₃.", "With spin–orbit coupling a gap in r²SCAN+rVV10 is usually too narrow, so it needn't be nearer the real one than the gap without."], "structure": {"cell": {"a": 5.523, "c": 8.289}, "sites": [["Ba", "1a", 0, 0, 0], ["Sr", "2d", "1/3", "2/3", 0.3486], ["Bi", "2d", "1/3", "2/3", 0.768]], "relaxed_in": "r²SCAN+rVV10", "starting_structure": "a calculated one from the Alexandria database"}, "values": {"refractive_index_at_long_wavelengths": 3.0, "electronic_permittivity": 9.0, "refractive_index_at_589_nm": 3.59, "refractive_index_at_589_nm_by_polarisation": {"across c": 3.38, "along c": 3.98}, "birefringence_at_long_wavelengths": 0.075, "birefringence_at_589_nm": 0.596, "abbe_number": null, "onset_of_direct_absorption_at_1_per_μm_eV": 1.27, "onset_above_band_gap_eV": 0.23, "onset_of_direct_absorption_at_10_per_μm_eV": 1.61, "direct_absorption_at_589_nm_per_μm": 25, "efficiency_of_an_ideal_solar_cell_0.5_μm_thick_by_direct_absorption_percent": 26.7}, "ground_state": {"method": "r²SCAN+rVV10", "program": "dft", "energy_above_hull_meV_per_atom": 6, "magnetic_order": "none"}, "notes_on_the_results": {"notes": ["Every transition is moved down by 0.04 eV, which without the coupling would make the least direct gap 1.34 eV, as in HSE06. The coupling narrows r²SCAN's least direct gap by 0.28 eV, to 1.10 eV, which the shift makes 1.06 eV. It narrows r²SCAN's band gap by 0.30 eV, and the same change turns the 1.34 eV in HSE06 into 1.04 eV.", "Some polarisation reaches 1 per μm at 1.12 eV, and at 1.39 eV all of them do, a spread of 0.27 eV. By axis, it is first reached at 1.39 eV across c and 1.12 eV along c.", "Up to 8 eV, the mean ε₂, smoothed, has peaks of 10 at 2.3 eV, 9.6 at 3.3 eV and 9.0 at 4.2 eV.", "Light of 589 nm lies above the direct gap, so the index there is the real part of a complex one, which we haven't tested and which can change fast with the wavelength. The mean index doesn't rise from 656 nm to 486, where it is 3.48 and 3.00, so it has no Abbe number.", "Sunlight (AM1.5G) offers 46.3 mA/cm² above the band gap of 1.04 eV, of which a film 500 nm thick on a mirror, with no reflection at its front, absorbs 39.2. With only the radiative loss of a perfect absorber with that gap, a film's efficiency would be 26.7%.", "Without the coupling, by the same functional and shift, absorption would reach 1 per μm at 1.57 eV, which is 0.23 eV above its band gap of 1.34 eV; the spread between polarisations would be 0.32 eV; at 589 nm the absorption would be 26 per μm and the index 3.98; a film's efficiency would be 27.4%."]}, "run_times": {"this_property": ["r²SCAN single point, 2 runs (5 atoms): 6 s (48 k-points) and 8 s (240 k-points) on 4 vCPUs (AMD EPYC).", "r²SCAN single point with band energies, 2 runs (5 atoms, 48 k-points): 5 s (bands at 9 k-points) and 8 s (bands at 38 k-points) on 4 vCPUs (AMD EPYC).", "HSE06 single point with band energies (5 atoms, 100 k-points, bands at 5 k-points): 21 s on 16 vCPUs (AMD EPYC).", "r²SCAN+SOC single point with band energies (5 atoms, 48 k-points, with a search for the band edges over many further k-points): 8 s on 16 vCPUs (AMD EPYC).", "r²SCAN+SOC single point with independent-particle optics (5 atoms, 144 k-points, 9,216-point k-mesh for the optics, 104 empty bands): 14 min on 32 vCPUs (AMD EPYC).", "r²SCAN single point with independent-particle optics (5 atoms, 144 k-points, 9,216-point k-mesh for the optics, 52 empty bands): 1.7 min on 16 vCPUs (AMD EPYC).", "r²SCAN single point with independent-particle optics (5 atoms, 100 k-points, 52 empty bands): 2.0 min on 4 vCPUs (AMD EPYC).", "Together these used 8.4 vCPU-hours."]}}